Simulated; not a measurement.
{"formula": "K3TeF7", "space_group": "Cm", "property": "relaxed structure and formation energy", "method": {"name": "r²SCAN", "program": "dft", "known_error": "On oxides and halides in our tests, it missed measured formation enthalpies by 0.07 eV per atom and volumes by 1% on average. Its competing phases and elements may have used any of our builds. Put on one zero, their energies agreed within 0.13 meV per atom in nine of ten, but about one magnetic run in fifty ended in another state."}, "notes": ["A learned potential took the relaxation's first steps, and DFT finished it. No distortion of lower symmetry was looked for, except any that an order of spins or orbitals brings, so the crystal may be unstable against one.", "The values with spin–orbit coupling rest on a further run, with no atom moved. All the others leave it out.", "The hull is built from a list of measured and predicted phases of these elements, in the same method. Most of those were relaxed by a learned potential and then loosely by DFT, which in a few left the potential's cell as it was.", "A label such as K1 counts that element's sites, in the structure's order.", "The formation energy is relative to bcc K, trigonal Te and F₂ molecules.", "Our list of phases has no other structure of this formula, so none was compared.", "The gap of a halide in r²SCAN is typically 25 to 35% too narrow, by our tests.", "With spin–orbit coupling a gap in r²SCAN is usually too narrow, so it needn't be nearer the real one than the gap without."], "values": {"formation_energy_eV_per_atom": -2.68, "energy_above_hull_meV_per_atom": 31, "cohesive_energy_eV_per_atom": 3.68, "band_gap_eV": 4.83, "gap_is_direct": false, "least_direct_gap_eV": 4.97, "density_g_per_cm3": 3.05, "volume_Å3_per_atom": 18.69, "magnetic_order": "none", "formation_energy_with_spin_orbit_eV_per_atom": -2.673, "band_gap_with_spin_orbit_eV": 4.63, "least_direct_gap_with_spin_orbit_eV": 4.78, "dimensions_of_bonding": 3, "is_polar": true, "nearest_neighbours_Å": {"Te–F": 2.02, "K–F": 2.51}, "neighbours": {"K1": "7 F (5 at 2.53 to 2.73 and 2 at 3.26 Å)", "K2": "7 F at 2.51 to 2.89 Å", "Te": "7 F at 2.02 to 2.42 Å", "F1, F2 and F5": "1 Te at 2.19 to 2.42 Å and 3 K at 2.51 to 2.65 Å", "F3": "1 Te at 2.03 Å and 3 K (1 at 2.73 and 2 at 2.89 Å)", "F4": "1 Te at 2.02 Å and 3 K (1 at 2.77, 1 at 2.85 and 1 at 3.26 Å)"}, "shortest_distances_of_other_pairs_Å": {"K–K": 3.93}, "lowest_mixture_of_other_formulas": [{"formula": "K2TeF6", "space_group": "P31c", "share_of_atoms": 0.818, "formation_energy_eV_per_atom": -2.663, "structure_is_by_analogy": true}, {"formula": "KF", "space_group": "Fm-3m", "share_of_atoms": 0.182, "formation_energy_eV_per_atom": -2.929, "structure_is_from": "the Materials Project"}], "energy_above_that_mixture_meV_per_atom": 31}, "structure": {"cell": {"a": 8.548, "b": 8.496, "c": 6.839, "beta": 124.13}, "sites": [["K", "2a", 0, 0, 0], ["K", "4b", 0.0129, 0.2632, 0.5368], ["Te", "2a", 0.4602, 0, 1.0011], ["F", "2a", 0.1194, 0, 0.7353], ["F", "2a", 0.367, 0, 0.2435], ["F", "2a", 0.6432, 0, 0.9002], ["F", "4b", 0.1448, 0.3443, 0.2479], ["F", "4b", 0.3831, 0.2203, 0.8024]], "relaxed_in": "r²SCAN", "before_relaxation": {"source": "a calculated one from the Alexandria database", "space_group": "Cm", "cell": {"a": 8.697, "b": 8.516, "c": 6.985, "beta": 124.51}, "sites": [["K", "2a", 0, 0, 0], ["K", "4b", 0.0091, 0.263, 0.5325], ["Te", "2a", 0.4589, 0, 0.9976], ["F", "2a", 0.1341, 0, 0.7494], ["F", "2a", 0.3658, 0, 0.2331], ["F", "2a", 0.6446, 0, 0.8974], ["F", "4b", 0.1423, 0.3376, 0.2468], ["F", "4b", 0.3794, 0.2178, 0.7959]]}}, "notes_on_the_results": {"notes": ["The relaxed crystal is itself among the listed phases, one from Alexandria.", "No moments survive from a start with parallel spins.", "The band gap is indirect, from the zone-boundary point k = (0, 1, 0) to the zone-boundary point k = (0, 0, 0.5). The least direct gap lies at the zone-boundary point k = (0, 0, 0.5). Here k is in the reciprocal axes of the conventional cell."]}, "run_times": {"relaxation_and_ground_state": ["The learned potential PET-MAD, first guess at the structure, which DFT may not use (11 atoms): 10 s on 4 vCPUs (AMD EPYC).", "r²SCAN single point, 3 runs (11 atoms): from 8 s (32 k-points) to 32 s (180 k-points) on 4 vCPUs (Intel Xeon), summing to 59 s.", "r²SCAN relaxation (11 atoms, 45 k-points, 7 steps): 26 s on 4 vCPUs (Intel Xeon).", "r²SCAN single point with band energies (11 atoms, 45 k-points, bands at 117 k-points): 6 s on 16 vCPUs (AMD EPYC).", "r²SCAN single point with band energies (11 atoms, 45 k-points, bands at 20 k-points): 20 s on 4 vCPUs (Intel Xeon).", "r²SCAN+SOC single point with band energies, 2 runs (11 atoms, 32 k-points): 13 s (bands at 11 k-points) and 16 s (with a search for the band edges over many further k-points) on 16 vCPUs.", "Together these used 17 vCPU-minutes."]}}